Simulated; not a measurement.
{"formula": "Pd2ZrAl", "space_group": "Fm-3m", "property": "a structure, formation energy and energy above competing phases from up to four learned potentials", "method": {"name": "a look by learned potentials, starting from the crystal as relaxed in r²SCAN", "program": "UPET 0.3.1; MACE 0.3.16; ASE 3.30", "run_in": "the learned potential PET-MAD", "as_run": ["Learned potentials relaxed the crystal again, with its symmetry kept, so the structure and all values here come from their relaxations and not from DFT's. They give no moments and no gap. This is PET-MAD's structure."], "in_general": "Up to four learned potentials, and not DFT, relax the crystal, its elements and its likeliest competing phases: PET-MAD 1.6 and PET-OMATPES, which learned r²SCAN, and PET-OMat and MACE-MPA-0, which learned PBE. The first that suits it gives the values. None has dispersion or tells magnetic orders apart. For nine in ten dense, nonmagnetic crystals, volume was within 1% of r²SCAN's, and energy above competing phases within 25 meV per atom. ASE relaxes each structure, and our own scripts compare their energies. A gas is taken as a solid, with a fixed correction to r²SCAN's gas in the potentials that learned that functional."}, "notes": ["potential | learned from | space group | volume (Å³ per atom) | formation energy (eV per atom) | height above the lowest mixture (meV per atom) | height above the formula's lowest other listed structure (meV per atom)", "Fixed settings of the potentials' relaxations of a crystal and its competing phases, unless a run says otherwise: BFGS moves the atoms and the cell together, in steps of up to 0.15 Å, until the forces are under 0.003 eV/Å or ten energies in a row lie within 0.04 meV per atom. It stops after 300 steps, or fewer in a cell of over 20 atoms, and has then settled only if its energy moved by under 2 meV per atom in the last fifth of those steps."], "values": {"volume_in_a_learned_potential_at_its_own_relaxed_structure_in_Å³_per_atom": 16.57, "formation_energy_in_a_learned_potential_at_its_own_relaxed_structures_in_eV_per_atom": -0.837, "energy_above_competing_phases_in_a_learned_potential_at_its_own_relaxed_structures_in_meV_per_atom": 30}, "structure": {"cell": {"a": 6.423}, "sites": [["Pd", "8c", 0.25, 0.25, 0.25], ["Zr", "4a", 0, 0, 0], ["Al", "4b", 0.5, 0.5, 0.5]], "relaxed_in": "r²SCAN", "starting_structure": "a calculated one from the Materials Project"}, "notes_on_the_results": {"notes": ["Learned potentials relaxed the crystal again, with its symmetry kept, so the structure and all values here come from their relaxations and not from DFT's. They give no moments and no gap. This is PET-MAD's structure.", "Relaxed Pd₂ZrAl: space group Fm-3m, 4 atoms in the primitive cell, 16.57 Å³ per atom, 8.29 g/cm³", "{\"group\": \"Fm-3m\", \"cell\": {\"a\": 6.424}, \"sites\": [[\"Pd\", \"8c\", 0.25, 0.25, 0.25], [\"Zr\", \"4a\", 0, 0, 0], [\"Al\", \"4b\", 0.5, 0.5, 0.5]]}", "Neighbours: Pd has 4 Zr at 2.78 Å, 4 Al at 2.78 Å and 6 Pd at 3.21 Å. Zr has 8 Pd at 2.78 Å and 6 Al at 3.21 Å. Al has 8 Pd at 2.78 Å and 6 Zr at 3.21 Å.", "PET-MAD | r²SCAN | Fm-3m | 16.57 | −0.837 | 24 | 30", "PET-OMATPES | r²SCAN | Fm-3m | 16.59 | −0.839 | 18 | 25", "PET-OMat | PBE | Fm-3m | 16.84 | −0.810 | 17 | 32", "MACE-MPA-0 | PBE | Fm-3m | 16.96 | −0.801 | 14 | 33", "Each potential's energies are on its own scale. It relaxed the elements too, and the listed phases that were likeliest to compete: 13 compounds of other formulas and one other structure of this formula. In PET-MAD the energy above these competing phases is 30 meV per atom, which is the height above the lowest other listed structure.", "In PET-MAD and PET-OMATPES, the lowest mixture is 70% Zr₆Pd₁₆Al₇ (structure by analogy, space group Fm-3m), 25% ZrPdAl (structure by analogy, space group P-62c) and 6% Zr₇Pd₁₀ (structure by analogy, space group Cmce), by atoms. In PET-OMat, it is 68% Zr₆Pd₁₆Al₇ (structure by analogy, space group Fm-3m), 26% ZrPdAl (structure by analogy, space group P-62c) and 6% Zr₃Pd₅ (structure by analogy, space group P4/mmm), by atoms. In MACE-MPA-0, it is 70% Zr₆Pd₁₆Al₇ (structure by analogy, space group Fm-3m), 25% ZrPdAl (structure by analogy, space group P-62m) and 6% Zr₇Pd₁₀ (structure by analogy, space group Cmce), by atoms. In each potential, the formula's lowest other listed structure is Pd₂ZrAl (from OQMD, space group P6_3/mmc).", "Relaxing the crystal took 2 steps in PET-MAD, 2 steps in PET-OMATPES (from PET-MAD's result), 2 steps in PET-OMat and 3 steps in MACE-MPA-0."]}, "run_times": {"this_calculation": ["The learned potentials MACE-MPA-0, PET-MAD, PET-OMat and PET-OMATPES, relaxation in each, 20 runs: from 16 s (1 atom) to 37 s (34 atoms) on 4 vCPUs, summing to 8.7 min."]}}